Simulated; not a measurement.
{"material": "amorphous Si₅₇Al₂₃B₁₂Ba₈ oxynitride with 48% N", "family": "silicate glasses and oxynitrides", "design": {"base": "Si", "second": "Al", "second_percent": 23, "third": "B", "third_percent": 12, "fourth": "Ba", "fourth_percent": 8, "nitrogen": 48}, "nominal_atomic_percent": {"Al": 9.55, "B": 4.98, "Ba": 3.32, "N": 28.06, "O": 30.4, "Si": 23.68}, "method": "The learned potential PET-MAD-S 1.6 cooled 6 melts of about 103 atoms (starting temperature 4000 to 4400 K) at 110 to 120 K/ps, with its pressure corrected to DFT's, to 45% of their starting temperature, and then to 300 K in a few ps. r²SCAN+rVV10 then relaxed each glass's atoms and volume at 0 K. Springs kept the hot anions from pairing. So fast a quench leaves more disorder than a real glass has, and the composition may really crystallise or unmix. VASP then calculated the cells in r²SCAN+rVV10 at one k-point, without spin. A learned potential proposes how the ions follow a strain or a field, and directions in which it slides are pinned. That can leave one cell's modulus a fifth too high. The moduli are Voigt's averages, an upper bound. Neighbours are counted within 1.32 times the cation's usual distance to its three nearest anions, and their means are over the cations. The mean bond length averages each kind of bond's median. The formation energy is from the elements' crystals and molecules, with no correction. The electrons' responses are plain r²SCAN's. The spectrum is of independent electrons on a finer mesh, with the empty bands raised by HSE06's shift. Tauc's line is fitted where α is 30,000 to 200,000 per cm, and no gap is given where it ends well below the cells' lowest transitions. The index is at 633 nm, from ε∞ in a finite field, with that spectrum's dispersion.", "check_against_measurements": {"summary": "Against measurements on dense films and bulk glasses of oxides and oxynitrides, this method's mean error, and its root-mean-square error in a change, were: density 1% low and 5% (45 cases); Young's modulus 18% low and 21% (29 cases); index 1% high and 3% (34 cases); dielectric constant κ 3% low and 37% (76 cases); Tauc gap 13% low and 23% (31 cases, and 1 with no value). Over amorphous materials of all sorts, they were 1% high and 2% for 50 bond lengths, and 1% high and 13% for 53 coordination numbers. No formation energy or thermal conductivity was compared.", "properties": {"density": {"bar": "met", "least_change_taken_as_resolved": "12%"}, "Young's modulus": {"bar": "missed, with an error in a change of 21% (23% among films), against a bar of 11% and 64% for predicting no change", "least_change_taken_as_resolved": "26%"}, "refractive index": {"bar": "missed, with an error in a change of 4.1% among films, against a bar of 3.5% and 19% for predicting no change", "least_change_taken_as_resolved": "7%"}, "dielectric constant κ": {"bar": "missed, with an error in a change of 37% (45% among films), against a bar of 15% and 90% for predicting no change", "least_change_taken_as_resolved": "45%"}, "Tauc gap": {"bar": "missed, with an error in a change of 23%, against a bar of 9% and 39% for predicting no change", "least_change_taken_as_resolved": "26%"}, "mean bond length": {"bar": "missed, with an error in a change of 2.7% among films, against a bar of 2% and 22% for predicting no change", "least_change_taken_as_resolved": "4%"}, "mean coordination number": {"bar": "missed, with an error in a change of 13% (15% among films), against a bar of 10% and 69% for predicting no change", "least_change_taken_as_resolved": "17%"}}}, "caution": "Some of these results are doubtful; see the notes after them.", "density_g_per_cm3": {"mean": 3.033, "standard_error": 0.04, "cells": 6}, "youngs_modulus_gpa": {"mean": 123.715, "standard_error": 6.115, "cells": 6}, "refractive_index": {"mean": 1.78, "standard_error": 0.009, "cells": 4}, "static_dielectric_constant": {"mean": 7.693, "standard_error": 0.317, "cells": 4}, "tauc_gap_ev": {"mean": 4.908, "standard_error": 0.063, "cells": 4}, "mean_coordination": {"mean": 4.203, "standard_error": 0.027, "cells": 6}, "mean_bond_length_angstrom": {"mean": 1.886, "standard_error": 0.012, "cells": 6}, "formation_energy_ev_per_atom": {"mean": -2.035, "standard_error": 0.007, "cells": 6}, "neighbours": {"Al": {"N": {"number": 2.119, "median_distance_angstrom": 1.883}, "O": {"number": 2.068, "median_distance_angstrom": 1.792}}, "B": {"N": {"number": 2.033, "median_distance_angstrom": 1.464}, "O": {"number": 0.767, "median_distance_angstrom": 1.382}}, "Ba": {"N": {"number": 3.19, "median_distance_angstrom": 2.969}, "O": {"number": 4.429, "median_distance_angstrom": 2.882}}, "N": {"Al": {"number": 0.723, "median_distance_angstrom": 1.883}, "B": {"number": 0.353, "median_distance_angstrom": 1.464}, "Ba": {"number": 0.387, "median_distance_angstrom": 2.969}, "Si": {"number": 1.896, "median_distance_angstrom": 1.721}}, "O": {"Al": {"number": 0.652, "median_distance_angstrom": 1.792}, "B": {"number": 0.123, "median_distance_angstrom": 1.382}, "Ba": {"number": 0.497, "median_distance_angstrom": 2.882}, "Si": {"number": 1.374, "median_distance_angstrom": 1.646}}, "Si": {"N": {"number": 2.247, "median_distance_angstrom": 1.721}, "O": {"number": 1.76, "median_distance_angstrom": 1.646}}}, "spectrum": {"note": "Near and below the gap it includes the defect states that so fast a quench leaves.", "photon_energy_ev": [3.9, 4.4, 4.9, 5.4, 5.9, 6.4, 6.9, 7.4, 7.9], "epsilon_2": [0.0, 0.004, 0.032, 0.146, 0.306, 0.632, 1.01, 1.472, 1.989]}, "notes_on_the_results": {"known_limit": "Over the 6 cells of amorphous Si₅₇Al₂₃B₁₂Ba₈ oxynitride with 48% N, 6 of the 30 B atoms have only two neighbours. The learned potential's fast quench often leaves such atoms, so boron's coordination here, and the properties that depend on it, needn't be a real glass's.", "remarks": ["HSE06's highest filled and lowest empty levels at Γ, which may be a defect's, lie 4.58, 4.43, 4.09, 4.67 eV apart in the cells. It puts the six levels on each side of the gap 0.93 eV further apart, on average, than r²SCAN does.", "Tauc's line is fitted to the cells' mean r²SCAN spectrum of independent electrons, raised by that much, where α is 30,000 to 200,000 cm⁻¹. α first reaches 10,000 cm⁻¹ at 5.25 eV and 100,000 cm⁻¹ at 6.45 eV.", "The cells' own indices are 1.762, 1.803, 1.778, 1.776, and those cells' mean density is 3.056 g/cm³."]}, "run_times": ["melt and quench on the learned potential PET-MAD-S 1.6, 6 runs (99 to 104 atoms): 3,962 to 8,612 s each on 4 vCPUs (AMD EPYC, Intel Xeon).", "r²SCAN+rVV10 relaxation in VASP, 6 runs (99 to 104 atoms): 220 to 1,018 s each on 16 vCPUs (AMD EPYC, Intel Xeon).", "r²SCAN response to a field in VASP, 4 runs (99 to 104 atoms): 617 to 1,167 s each on 16 vCPUs (AMD EPYC, Intel Xeon).", "r²SCAN+rVV10 force constants in VASP, 4 runs (99 to 104 atoms): 449 to 673 s each on 16 vCPUs (AMD EPYC, Intel Xeon).", "r²SCAN+rVV10 elastic constants in VASP, 6 runs (99 to 104 atoms): 813 to 1,062 s each on 16 vCPUs (AMD EPYC).", "HSE06 levels in VASP, 4 runs (99 to 104 atoms): 146 to 192 s each on 16 vCPUs (AMD EPYC, Intel Xeon).", "r²SCAN optical spectrum in VASP, 4 runs (99 to 104 atoms): 390 to 629 s each on 16 vCPUs (AMD EPYC, Intel Xeon)."]}